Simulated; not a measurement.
{"step": "H in the O vacancy → the vacancy + H on a nearby anion, in a cell of charge +1", "site": "a vacancy of O", "place": "0.9 Å into the amorphous InGaZn₄O₇ from interface 2, amorphous InGaZn₄O₇ over amorphous HfO₂", "stack": "amorphous HfO₂ on amorphous InGaZn₄O₇", "series": ["the reactions of one O vacancy (at O257, a vacancy of O) in a stack of amorphous HfO₂ on amorphous InGaZn₄O₇, by the reagent", "the step H in the O vacancy → the vacancy + H on a nearby anion, in a cell of charge +1, at the O vacancy of amorphous InGaZn₄O₇ in a stack of amorphous HfO₂ on amorphous InGaZn₄O₇, by its depth at interface 2, amorphous InGaZn₄O₇ over amorphous HfO₂"], "model": "The clean cell has 263 atoms and is 11.0 × 11.0 Å in the plane. It repeats 14 Å of amorphous InGaZn₄O₇ and 12 Å of amorphous HfO₂, with no vacuum. The periodic stack has 14 Å of amorphous InGaZn₄O₇ and 12 Å of amorphous HfO₂, with two abrupt interfaces and no hydrogen. Both glasses were melted and quenched together, with walls to keep their cations from mixing, on the learned potential NEP89, and then annealed on the learned potential PET-MAD, while a restraint kept the layers from polarising along the normal. This one was chosen from 10 that r²SCAN relaxed, by their energies, gaps, built-in fields and odd coordinations. r²SCAN aged it by keeping whichever of 560 local disturbances lowered it, and relaxed its atoms and its period at a fixed area. It is one model of many possible local structures.", "method": "Plane-wave PAW DFT in our DFT code, with waves that fade out about a cutoff of 510 eV and end at 561, the one k-point (¼, ¼, ¼) and 0.01 eV of Gaussian smearing. A model of springs sketched routes for this step, with its possible partners and the sides from which they meet. A learned potential followed those, and proposed 4 routes. The meta-GGA r²SCAN took a single point at each one's top, and relaxed the ends of the lowest 2, with all atoms free in a fixed lattice. It ran a climbing-image nudged elastic band of five inner images on 2 of them, and the one with about the lowest top is given, with a preference for the named bonds and for low ends. That path dipped under an end, so it was run again from the dip. The screened hybrid HSE06 then relaxed that route's ends and band again. The values in the double range-separated hybrid HISS are single points on HSE06's structures. A charge's periodic images are removed by this study's own solution of Komsa and Pasquarello's model for layered dielectrics. A band edge is the bulk's in the same functional, lined up by the potential in its layer. Every functional's start, top and end were solved with a search for lower electronic states. This is one step at one site of one model, and another mechanism can be lower. The energies have no vibrations, tunnelling or temperature.", "known_errors": "Against 10 measured activation energies of H₂'s reaction with dangling bonds and of the H's loss, with zero-point terms, HSE06 was 0.35 eV off on average (16% of their size). That missed our marks, but beat predicting no change between like cases. The others' mean misses were: HISS 0.36 eV (17%), r²SCAN 0.39 eV (18%). At the Si and Ge of a channel, its barriers counted from H₂ in the gas were on average 0.33 eV too low (21%), and its energies to free an H atom 0.48 eV too high (18%). Some of the measured barriers count from H₂ dissolved in the oxide, which could move that first error by 0.1 eV (6%) either way. Those are all in Si, SiGe, SiC or SiO₂, and no other material's, passivant's or step's energy was checked. In 162 cases drawn at random, a wider search from another seed found a top over 0.1 eV lower in r²SCAN for 11, by up to 1.05 eV (65% of its barrier). In 124 cases, VASP's r²SCAN barrier on the same structures differed by 0.01 eV on average (0.9%).", "notes": ["In r²SCAN the program warned that an end may lie above its minimum, which would make the barrier from it too low.", "The two paths differ in whether Zn45–O108, O108–Hf146 and Hf178–O237 change, so some of the functionals' spread may come from that."], "conventions": "The reaction energy is the end's less the start's. Each is this route's own local minimum, with the reactants or the products side by side, and their lowest form can lie well under it. Atoms keep their numbers in the clean stack, but for added ones and the site's own H, which follow those, and z runs across the layers. Each near atom is given in one periodic image, so a bond may cross the cell's edge. An IAO charge is an atom's charge in our DFT code's intrinsic atomic orbitals. This thin cell's gap is wider than the bulk's, so it can hold a carrier on atoms that it would leave in a thick layer.", "bonds_in_HSE06": {"broken": ["In18–H264", "Zn45–H264"], "formed": ["In18–Zn45", "O108–H264"]}, "barrier_eV": {"HSE06": 1.16, "HISS": 1.37, "r²SCAN": 1.11}, "reverse_barrier_eV": {"HSE06": 1.33, "HISS": 1.36, "r²SCAN": 1.2}, "reaction_energy_eV": {"HSE06": -0.17, "HISS": 0.01, "r²SCAN": -0.1}, "agreement_of_the_functionals": {"spread_of_the_barrier": "0.26 eV, or 22% of HSE06's barrier", "all_give_the_reaction_energy_one_sign": false}, "paths": {"HSE06": {"distance_along_it_angstrom": [0.0, 0.87, 1.16, 1.77, 2.67, 3.19, 3.72], "uncorrected_energy_eV": [0.0, 0.23, 0.46, 1.16, 0.2, -0.05, -0.17], "lengths_angstrom": {"In18–Zn45": [3.15, 3.15, 3.11, 2.96, 2.79, 2.74, 2.71], "In18–H264": [1.81, 1.77, 1.76, 1.96, 2.43, 2.7, 3.04], "Zn45–H264": [1.74, 1.71, 1.7, 1.75, 2.09, 2.31, 2.48], "O108–H264": [2.75, 2.29, 2.08, 1.41, 0.97, 0.96, 0.97], "Hf183–H264": [3.87, 3.23, 3.08, 2.72, 2.57, 2.66, 2.71]}}, "r²SCAN": {"distance_along_it_angstrom": [0.0, 0.85, 1.81, 2.48, 3.16, 3.79, 4.52], "uncorrected_energy_eV": [0.0, 0.17, 1.1, 0.33, 0.03, -0.13, -0.1], "lengths_angstrom": {"In18–Zn45": [3.14, 3.14, 2.95, 2.8, 2.74, 2.69, 2.7], "In18–H264": [1.81, 1.79, 1.98, 2.36, 2.66, 3.05, 3.03], "Zn45–O108": [1.97, 2.06, 2.25, 2.49, 2.45, 2.28, 2.72], "Zn45–H264": [1.72, 1.69, 1.73, 2.0, 2.28, 2.49, 2.55], "O108–Hf146": [3.47, 3.35, 3.4, 3.27, 3.24, 3.27, 2.69], "O108–H264": [2.74, 2.36, 1.43, 0.98, 0.97, 0.97, 0.97], "Hf178–O237": [3.02, 2.91, 3.03, 3.05, 2.96, 2.93, 2.68], "Hf183–H264": [3.86, 3.28, 2.72, 2.53, 2.68, 2.73, 2.8]}}}, "hydrogen's_vibrations_in_r²SCAN": {"moving_atoms_with_all_others_held": ["H264"], "harmonic_modes_per_cm": {"start": [544, 989, 1574], "top": ["1088i", 698, 1349], "end": [640, 712, 3568]}, "zero_point_energy_to_add_eV": {"barrier": {"H": -0.066, "D": -0.046}, "reverse_barrier": {"H": -0.178, "D": -0.126}, "reaction_energy": {"H": 0.112, "D": 0.08}}}, "rates": {"about": "Estimates as (kT/h) exp(−barrier/kT), with any zero-point term above, and with no entropy or tunnelling. They are for atoms that already lie as at that end, so the supply of a reactant isn't in them. A barrier under 0.15 eV has none, nor has a path with no top between its ends, or an end that is held or that lies over a dip. The isotope ratio is from the harmonic partition functions of the modes above. An error of 0.1 eV is a factor of 18 at 125 °C, and of 6 at 400 °C.", "forward at 125 °C": {"log10_per_second": {"HSE06": -0.9, "HISS": -3.6, "r²SCAN": -0.3}, "spread_in_decades": 3.3, "rate_over_that_with_D_for_every_moving_H": 1.9}, "forward at 400 °C": {"log10_per_second": {"HSE06": 5.0, "HISS": 3.4, "r²SCAN": 5.3}, "spread_in_decades": 1.9, "rate_over_that_with_D_for_every_moving_H": 1.6}, "reverse at 125 °C": {"log10_per_second": {"HSE06": -1.7, "HISS": -2.0, "r²SCAN": 0.0}, "spread_in_decades": 2.0, "rate_over_that_with_D_for_every_moving_H": 5.0}, "reverse at 400 °C": {"log10_per_second": {"HSE06": 4.5, "HISS": 4.3, "r²SCAN": 5.5}, "spread_in_decades": 1.2, "rate_over_that_with_D_for_every_moving_H": 2.7}}, "electrons_in_HSE06": {"gap of amorphous InGaZn₄O₇, eV": 2.47, "start": {"iao_charges": {"H264": -0.33, "Zn45": 1.51, "Zn41": 1.5, "In18": 0.92, "Hf183": 1.47, "O108": -0.95}}, "top": {"iao_charges": {"H264": -0.01, "Zn45": 1.48, "Zn41": 1.5, "In18": 0.6, "Hf183": 1.46, "O108": -0.88}, "localised orbitals over the valence edge of amorphous InGaZn₄O₇": [{"eV": 1.08, "spin": "both", "filling": 1.0, "largest_shares": {"O108": 0.23, "H264": 0.19, "In18": 0.12, "O197": 0.07}}]}, "end": {"iao_charges": {"H264": 0.39, "Zn45": 1.31, "Zn41": 1.48, "In18": 0.34, "Hf183": 1.47, "O108": -0.84}, "localised orbitals over the valence edge of amorphous InGaZn₄O₇": [{"eV": 1.43, "spin": "both", "filling": 1.0, "largest_shares": {"In18": 0.24, "Zn45": 0.19, "O126": 0.07, "O249": 0.07}}]}}, "ends_in_HSE06": {"start": [{"atom": "H264", "bonds_angstrom": {"Zn45": 1.741, "In18": 1.808}, "bond_angles_degrees": [125.1]}, {"atom": "Zn45", "bonds_angstrom": {"H264": 1.741, "O108": 1.965, "O249": 2.058, "O242": 2.081, "O198": 2.146}}, {"atom": "Zn41", "bonds_angstrom": {"O244": 1.92, "O223": 1.924, "O73": 2.045, "O222": 2.206}, "bond_angles_degrees": [81.0, 86.9, 95.8, 108.7, 121.1, 148.0]}, {"atom": "In18", "bonds_angstrom": {"H264": 1.808, "O126": 2.076, "O197": 2.089, "O263": 2.146, "O252": 2.224}}, {"atom": "Hf183", "bonds_angstrom": {"O108": 1.957, "O120": 1.98, "O133": 2.042, "O186": 2.051, "O244": 2.116}}, {"atom": "O108", "bonds_angstrom": {"Hf183": 1.957, "Zn45": 1.965, "Hf179": 2.265}, "bond_angles_degrees": [86.2, 117.2, 145.9]}], "end": [{"atom": "H264", "bonds_angstrom": {"O108": 0.965}}, {"atom": "Zn45", "bonds_angstrom": {"O198": 2.068, "O249": 2.102, "O108": 2.266, "In18": 2.711}, "bond_angles_degrees": [80.9, 89.1, 90.2, 114.0, 133.8, 153.4]}, {"atom": "Zn41", "bonds_angstrom": {"O223": 1.937, "O244": 1.961, "O73": 2.095, "O222": 2.109}, "bond_angles_degrees": [81.5, 90.7, 93.6, 104.6, 116.6, 151.1]}, {"atom": "In18", "bonds_angstrom": {"O126": 2.151, "O197": 2.166, "O263": 2.289, "O252": 2.331, "Zn45": 2.711}}, {"atom": "Hf183", "bonds_angstrom": {"O120": 1.933, "O133": 2.014, "O186": 2.017, "O108": 2.06, "O244": 2.084}}, {"atom": "O108", "bonds_angstrom": {"H264": 0.965, "Hf183": 2.06, "Zn45": 2.266, "Hf179": 2.564}, "bond_angles_degrees": [81.4, 90.9, 106.3, 115.3, 123.0, 131.2]}]}, "near_atoms_in_HSE06_angstrom": {"start": {"H264": [-0.11, 0.36, 1.35], "O108": [0.92, -0.25, -1.13], "Zn45": [1.22, 0.95, 0.4], "In18": [-1.86, 0.72, 1.03], "Hf183": [0.24, -1.99, -1.72], "Zn41": [0.54, -2.38, 1.62], "O197": [-2.84, -0.94, 0.24], "O263": [-2.4, 1.45, -0.91], "O242": [2.1, 2.08, -1.12], "O198": [3.16, 0.05, 0.49], "O244": [1.22, -2.92, -0.09], "O249": [1.1, 2.79, 1.32], "O222": [0.58, -0.91, 3.27], "Hf179": [3.0, 0.34, -1.81], "O120": [-1.46, -2.92, -1.33], "O126": [-2.09, 2.68, 1.68], "O223": [-1.29, -2.73, 2.12], "O255": [-0.21, 3.15, -2.11], "O252": [-2.73, -0.02, 2.94], "O133": [-0.71, -1.65, -3.49], "O211": [-1.41, 0.92, -3.68], "O237": [1.99, -0.45, -3.55], "Ga2": [-0.48, 3.44, 2.11], "Hf151": [-1.98, 2.53, -2.59], "Zn65": [0.4, 0.9, 4.0], "O253": [3.38, -1.71, -1.87], "Hf146": [0.15, -0.03, -4.53], "O186": [1.31, -3.35, -2.81]}, "top, those over 0.1 Å from the start": {"H264": [0.0, 0.0, 0.0], "O108": [0.8, -0.3, -1.12], "Zn45": [1.33, 0.98, 0.58], "In18": [-1.59, 0.62, 0.97], "Hf183": [0.19, -2.07, -1.75], "O126": [-2.02, 2.55, 1.7]}, "end, those over 0.1 Å from the start": {"H264": [0.12, 0.57, -1.55], "O108": [0.65, -0.19, -1.29], "Zn45": [1.2, 0.81, 0.67], "In18": [-1.48, 0.58, 1.04], "Hf183": [0.1, -2.13, -1.71], "Zn41": [0.52, -2.24, 1.64], "Hf179": [3.09, 0.4, -1.83], "O120": [-1.54, -3.1, -1.36], "O126": [-2.05, 2.55, 1.69]}}, "other_routes_in_r²SCAN": ["Its top lies 0.12 eV over the given one's."], "run_times": ["r²SCAN relaxation in our DFT code (263 atoms): 108 s on 16 vCPUs (AMD EPYC).", "r²SCAN single point with a search for lower states in our DFT code, 4 runs (263 atoms): 173 to 315 s each on 32 vCPUs (AMD EPYC).", "sketches of the reaction's routes from a model of springs: 4 s on 2 vCPUs (AMD EPYC).", "searches for saddles and their ends with a learned potential, and not DFT (263 atoms): 44 s on one shared H100.", "r²SCAN single point in our DFT code, 4 runs (263 atoms): 101 to 120 s each on 16 vCPUs (AMD EPYC, Intel Xeon).", "r²SCAN relaxation of a reaction's end in our DFT code, 6 runs (263 atoms): 241 to 369 s each on 16 vCPUs (AMD EPYC).", "r²SCAN elastic band in our DFT code, 3 runs (263 atoms): 696 to 959 s each on 32 vCPUs (AMD EPYC).", "HSE06 relaxation in our DFT code (263 atoms): 42 s on one H200.", "HSE06 single point with a search for lower states in our DFT code (263 atoms): 1,211 s on 32 vCPUs (AMD EPYC).", "HSE06 relaxation of a reaction's end in our DFT code, 2 runs (263 atoms): 30 to 33 s each on one H200.", "HSE06 elastic band in our DFT code (263 atoms): 190 s on one H200.", "HSE06 single point with a search for lower states in our DFT code, 2 runs (263 atoms): 66 to 67 s each on one H200.", "HSE06 single point with a search for lower states in our DFT code (263 atoms): 63 s on one H100.", "HISS single point with a search for lower states in our DFT code, 3 runs (263 atoms): 79 to 87 s each on one H200.", "HISS single point with a search for lower states in our DFT code (263 atoms): 1,617 s on 32 vCPUs (AMD EPYC).", "r²SCAN displacements of hydrogen in our DFT code, 3 runs (263 atoms): 288 to 367 s each on 16 vCPUs (AMD EPYC)."]}